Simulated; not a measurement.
{"formula": "C6H16Ag2Cl4N2", "space_group": "P2_1/c", "property": "Bader charges", "method": {"name": "r²SCAN+rVV10, with Bader's analysis of the density", "program": "our DFT code", "known_error": "In our tests on over 100 crystals, our DFT code's and VASP's mean charges of an element differed by 0.01 e in the median, and by about 0.3 e at most, in perchlorates, where our DFT code's match a calculation with all the electrons."}, "notes": ["Sites are numbered by element in the order of the structure's list, and are given only where an element's atoms differ by 0.05 e or more.", "A Bader charge is not an oxidation state: in a salt it's usually smaller, and in an alloy it also counts how the atoms share the space.", "Our own script averages the atoms' charges, and gives any maximum of the density on a bond between two like atoms of a non-metal or metalloid to those atoms.", "The remaining notes are on the crystal's structure and ground state.", "r²SCAN+rVV10 puts Cu's and Ag's filled d levels too high, so such a compound's gap is typically 0.6 to 1.1 eV too narrow, and can close."], "structure": {"cell": {"a": 7.626, "b": 7.679, "c": 12.455, "beta": 119.13}, "sites": [["Ag", "4e", 0.0181, 0.0416, 0.3902], ["C", "4e", 0.2584, 0.0682, 0.1151], ["C", "4e", 0.4175, 0.0068, 0.0847], ["C", "4e", 0.4661, 0.6573, 0.4283], ["N", "4e", 0.3198, 0.5947, 0.4666], ["H", "4e", 0.1504, 0.1535, 0.0427], ["H", "4e", 0.1798, 0.5422, 0.6275], ["H", "4e", 0.21, 0.5184, 0.3977], ["H", "4e", 0.2542, 0.7035, 0.4812], ["H", "4e", 0.3278, 0.1415, 0.2007], ["H", "4e", 0.3822, 0.7241, 0.3405], ["H", "4e", 0.4351, 0.2509, 0.0026], ["H", "4e", 0.4795, 0.0843, 0.8455], ["Cl", "4e", 0.0516, 0.1971, 0.7751], ["Cl", "4e", 0.3112, 0.5619, 0.0946]], "relaxed_in": "r²SCAN+rVV10", "starting_structure": "a measured one from the Crystallography Open Database"}, "values": {"mean_charges_e": {"Ag": 0.54, "C": 0.17, "N": -1.11, "H": 0.17, "Cl": -0.67}, "charges_of_unlike_sites_e": {"C1": -0.04, "C2": 0.29, "C3": 0.27, "H1": 0.02, "H2": 0.05, "H3": 0.48, "H4": 0.48, "H5": 0.07, "H6": 0.1, "H7": 0.09, "H8": 0.08}, "mean_basin_volumes_Å3": {"Ag": 21.5, "C": 8.1, "N": 10.1, "H": 5.3, "Cl": 30.3}}, "ground_state": {"method": "r²SCAN+rVV10", "program": "our DFT code", "energy_above_hull_meV_per_atom": 81, "magnetic_order": "none"}, "notes_on_the_results": {"notes": ["The remaining notes are on the crystal's structure and ground state.", "Its volume ends 5% smaller than in the measured structure from which it began. The calculation leaves out thermal and zero-point expansion."]}, "run_times": {"this_property": ["Our DFT code, r²SCAN+rVV10 single point with Bader charges (60 atoms, 60 k-points): 28 s on 16 vCPUs (AMD EPYC)."]}}